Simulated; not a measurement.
{"material": "I4/mmm ZrAl₃(001) on Cmcm ScSi(001)", "family": "joints between two conductors", "design": {"substrate": "ScSi", "film": "ZrAl3", "fit": 1}, "method": "One abrupt interface between two stoichiometric slabs in vacuum, at 0 K, with the film strained to the substrate. Indices are on the axes of each space group's standard setting. Each crystal was relaxed beforehand in r²SCAN+rVV10 in VASP. The learned potential PET-MAD ranked its faces and endings, and with D3 chose the arrangement, and but for magnetic metals and some other magnets set the film's thinning and inner displacements and each slab's far face, which DFT holds as they are. r²SCAN+rVV10 in our DFT code (PAW, 480 eV, dipole correction) relaxed up to 6 Å on each side of the interface, and the same atoms of each slab alone, for up to three pairs of endings. The values are those of the pair with the highest work of separation less the cost of its two cuts, which is the potential's less what the bare slabs gain in DFT.", "check_against_measurements": {"summary": "The works were compared with published values for 30 pairs. The 6 pairs of solid elements, whose values rest on estimated surface energies, were 0.27 J/m² off (root mean square), but the 24 of a metal on a carbide, nitride or boride, mostly measured as liquid drops and then raised by 28% (the median by which the solid metals' calculated surface energies exceed their liquids' measured surface tensions), were 1.3 J/m² too high on average, and their differences hardly beat predicting none (1.15 against 1.26 J/m²). The work functions of 41 faces, nearly all of elements, were 0.31 eV off, and 0.11 eV too low on average. Works between other compounds, and the distance, are unchecked. About a fifth of the library was added after this comparison: most of its magnets, ordered alloys and semimetals, every crystal of over 24 atoms, and those with Pr, Nd or a noble gas.", "properties": {"work of separation": {"bar": "missed, with an error in a change of 1.18 J/m², against a bar of 0.45 and 1.44 for predicting no change", "least_change_taken_as_resolved": "1.45 J/m²"}, "contact potential": {"bar": "missed, with an error in a change of 0.41 eV, against a bar of 0.30 and 0.82 for predicting no change", "least_change_taken_as_resolved": "0.45 eV"}}}, "warnings": ["Nothing tests how far the two crystals would react in time, or whether this interface could be grown. Other faces, endings or oxygen contents can give very different values."], "substrate": {"formula": "ScSi", "space_group": "Cmcm", "lattice_lengths_A": [3.986, 9.885, 3.663], "face": "(001)", "cells_in_the_ending": 1, "outer_planes_before_relaxing": "ScSi, ScSi at 1.8 Å", "on_the_relaxed_bare_face": "each element's outermost atom lies at a depth of 0.0 Å for Si and 0.1 Å for Sc", "bare_work_function_eV": 3.73}, "film": {"formula": "ZrAl3", "space_group": "I4/mmm", "lattice_lengths_A": [3.994, 3.994, 17.179], "face": "(001)", "cells_in_the_ending": 1, "outer_planes_before_relaxing": "ZrAl, Al₂ at 2.2 Å", "on_the_relaxed_bare_face": "each element's outermost atom lies at a depth of 0.0 Å for Al and 0.2 Å for Zr", "note": "The lattice lengths are the unstrained crystal's, and the bare levels the strained film's.", "bare_work_function_eV": 4.25}, "fit": "5 cells of ZrAl₃(001) on 4 of ScSi(001), with [010] along [100], in 78.8 Å² and 136 atoms; the film is strained by −0.2% and −1.0% in the plane and +0.5% along its normal", "values": {"work_of_separation_J_per_m2": 2.3, "shortest_distance_across_A": 2.6, "contact_potential_eV": 0.52}, "standard_errors": {}, "definitions": {"work_of_separation_J_per_m2": "The energy to part the interface into two relaxed slabs, with the film still strained.", "shortest_distance_across_A": "The shortest distance between an atom of the substrate and one of the film.", "contact_potential_eV": "The film's work function less the substrate's, on the bare faces that join."}, "search": ["the learned potential PET-MAD, with D3's dispersion, relaxed 32 placings of 2 pairs of endings, and has a work of separation of 2.37 J/m² for this one", "ScSi ends, before relaxing and in one cell of its face, in ScSi, ScSi at 1.8 Å", "ZrAl₃ ends, before relaxing and in one cell of its face, in ZrAl, Al₂ at 2.2 Å"], "other_endings": ["in the same DFT with ZrAl₃ ending in Al₂, ZrAl at 2.2 Å, which ranks 0.22 J/m² behind: contact potential +0.48 eV and work of separation 2.09 J/m², with a bare work function of 4.21 eV for ZrAl₃ and Al–Si nearest across (its joined cell's furthest atom, of Al, moved 0.42 Å)"], "bonding": "shortest distance across 2.60 Å (Zr–Si, the film's atom first); contacts within 1.17 times their covalent radii and 0.7 Å of both atoms' shortest: Zr–Si 8.9 per nm² at 2.60–3.01 Å, Al–Si 5.1 per nm² at 2.61–2.68 Å, Al–Sc 8.9 per nm² at 2.74–3.18 Å, Zr–Sc 6.3 per nm² at 2.86–3.53 Å", "structure": {"cell_A": [[3.986, 0.0, 0.0], [0.0, 19.77, 0.0], [0.0, 0.0, 43.2]], "symbols": "Sc Si Sc Si Sc Si Sc Si Sc Si Sc Si Sc Si Sc Si Sc Si Sc Si Sc Si Sc Si Sc Si Sc Si Sc Si Sc Si Sc Si Sc Si Sc Si Sc Si Sc Si Sc Si Sc Si Sc Si Sc Si Sc Si Sc Si Sc Si Al Al Al Zr Al Al Zr Al Al Al Al Zr Al Al Zr Al Al Al Al Zr Al Al Zr Al Al Al Al Zr Al Al Zr Al Al Al Al Zr Al Al Zr Al Al Al Al Zr Al Al Zr Al Al Al Al Zr Al Al Zr Al Al Al Al Zr Al Al Zr Al Al Al Al Zr Al Al Zr Al Al Al Al Zr Al Al Zr Al", "substrate_atoms": 56, "positions_from_the_learned_potential_A": [[1.99, 13.46, 7.57], [1.99, 10.48, 7.45], [0.0, 11.24, 9.32], [0.0, 14.02, 9.36], [1.99, 13.42, 11.19], [1.99, 10.65, 11.19], [0.0, 11.26, 13.0], [3.99, 14.03, 13.0], [1.99, 13.43, 14.8], [1.99, 10.66, 14.74], [3.98, 11.24, 16.45], [3.98, 13.97, 16.64], [1.99, 13.18, 18.31], [1.98, 10.55, 18.2], [3.99, 18.4, 7.57], [0.0, 15.42, 7.45], [1.99, 16.18, 9.32], [1.99, 18.97, 9.36], [3.99, 18.36, 11.19], [3.99, 15.6, 11.19], [1.99, 16.2, 13.0], [1.99, 18.97, 13.0], [3.98, 18.35, 14.86], [3.98, 15.6, 14.86], [1.99, 16.11, 16.82], [1.99, 18.92, 16.69], [3.98, 18.27, 18.44], [0.0, 15.3, 18.7], [1.99, 3.58, 7.57], [1.99, 0.59, 7.45], [0.0, 1.36, 9.32], [0.0, 4.14, 9.36], [1.99, 3.53, 11.19], [1.99, 0.77, 11.19], [0.0, 1.38, 13.0], [3.99, 4.15, 13.0], [1.99, 3.54, 14.86], [1.99, 0.76, 14.87], [3.98, 1.37, 16.73], [3.98, 4.17, 16.69], [1.99, 3.66, 18.44], [1.99, 0.69, 18.71], [3.99, 8.52, 7.57], [0.0, 5.54, 7.45], [1.99, 6.3, 9.32], [1.99, 9.08, 9.36], [3.99, 8.47, 11.19], [3.99, 5.71, 11.19], [1.99, 6.32, 13.0], [1.99, 9.09, 13.0], [3.98, 8.45, 14.73], [3.98, 5.71, 14.83], [1.99, 6.35, 16.66], [1.99, 9.03, 16.48], [3.98, 8.61, 18.32], [3.98, 5.87, 18.53], [3.98, 10.69, 35.75], [1.99, 12.67, 35.75], [1.99, 14.65, 33.64], [3.98, 12.67, 33.55], [1.99, 12.67, 31.5], [3.98, 10.69, 31.5], [3.98, 12.67, 29.47], [1.99, 10.69, 29.37], [1.99, 12.67, 27.21], [3.98, 10.69, 27.21], [0.0, 12.66, 25.08], [2.0, 10.69, 24.92], [3.99, 14.66, 22.88], [1.99, 12.7, 22.85], [1.99, 14.83, 20.77], [3.99, 12.74, 20.76], [3.98, 6.74, 35.75], [1.99, 8.71, 35.75], [1.99, 10.69, 33.64], [3.98, 8.71, 33.55], [1.99, 8.71, 31.5], [3.98, 6.74, 31.5], [3.98, 8.71, 29.47], [1.99, 6.74, 29.37], [1.99, 8.71, 27.21], [3.98, 6.74, 27.21], [0.0, 8.7, 25.07], [2.0, 6.73, 24.97], [0.0, 10.71, 22.88], [1.99, 8.63, 22.88], [1.99, 10.65, 20.83], [3.99, 8.64, 21.06], [3.98, 2.78, 35.75], [1.99, 4.76, 35.75], [1.99, 6.74, 33.64], [3.98, 4.76, 33.55], [1.99, 4.76, 31.5], [3.98, 2.78, 31.5], [3.98, 4.76, 29.47], [1.99, 2.78, 29.37], [1.99, 4.76, 27.21], [3.98, 2.78, 27.21], [0.0, 4.78, 25.1], [2.0, 2.81, 24.98], [3.98, 6.67, 22.83], [1.99, 4.8, 22.88], [1.99, 6.58, 20.48], [3.98, 4.53, 20.75], [3.98, 18.6, 35.75], [1.99, 0.8, 35.75], [1.99, 2.78, 33.64], [3.98, 0.81, 33.55], [1.99, 0.81, 31.5], [3.98, 18.6, 31.5], [3.98, 0.81, 29.47], [1.99, 18.6, 29.37], [1.99, 0.81, 27.21], [3.98, 18.6, 27.21], [0.0, 0.81, 25.17], [2.0, 18.58, 25.0], [3.99, 2.78, 23.01], [1.99, 0.78, 23.05], [1.99, 2.62, 21.11], [3.98, 0.87, 20.3], [3.98, 14.64, 35.75], [1.99, 16.62, 35.75], [1.99, 18.6, 33.64], [3.98, 16.62, 33.55], [1.99, 16.62, 31.5], [3.98, 14.64, 31.5], [3.98, 16.62, 29.47], [1.99, 14.64, 29.37], [1.99, 16.62, 27.21], [3.98, 14.65, 27.21], [0.0, 16.61, 25.11], [2.0, 14.64, 24.94], [3.99, 18.64, 23.0], [1.99, 16.65, 22.94], [1.99, 18.73, 20.98], [3.99, 16.79, 20.96]], "relaxed_positions_A": [[1.99, 13.46, 7.57], [1.99, 10.48, 7.45], [0.0, 11.24, 9.32], [0.0, 14.02, 9.36], [1.99, 13.42, 11.19], [1.99, 10.65, 11.19], [0.0, 11.26, 13.0], [3.99, 14.03, 13.0], [1.99, 13.47, 14.83], [1.99, 10.68, 14.74], [3.99, 11.27, 16.49], [3.99, 14.0, 16.68], [1.99, 13.2, 18.34], [1.99, 10.59, 18.25], [3.99, 18.4, 7.57], [0.0, 15.42, 7.45], [1.99, 16.18, 9.32], [1.99, 18.97, 9.36], [3.99, 18.36, 11.19], [3.99, 15.6, 11.19], [1.99, 16.2, 13.0], [1.99, 18.97, 13.0], [3.99, 18.42, 14.9], [3.99, 15.67, 14.89], [1.99, 16.14, 16.87], [1.99, 19.03, 16.76], [3.99, 18.29, 18.49], [0.0, 15.29, 18.77], [1.99, 3.58, 7.57], [1.99, 0.59, 7.45], [0.0, 1.36, 9.32], [0.0, 4.14, 9.36], [1.99, 3.53, 11.19], [1.99, 0.77, 11.19], [0.0, 1.38, 13.0], [3.99, 4.15, 13.0], [1.99, 3.59, 14.9], [1.99, 0.82, 14.88], [3.99, 1.4, 16.8], [3.99, 4.23, 16.74], [1.99, 3.74, 18.47], [1.99, 0.65, 18.8], [3.99, 8.52, 7.57], [0.0, 5.54, 7.45], [1.99, 6.3, 9.32], [1.99, 9.08, 9.36], [3.99, 8.47, 11.19], [3.99, 5.71, 11.19], [1.99, 6.32, 13.0], [1.99, 9.09, 13.0], [3.99, 8.49, 14.76], [3.99, 5.75, 14.83], [1.99, 6.39, 16.68], [1.99, 9.08, 16.52], [3.99, 8.67, 18.36], [3.99, 5.96, 18.6], [3.98, 10.65, 35.81], [1.99, 12.62, 35.81], [1.99, 14.6, 33.69], [3.98, 12.62, 33.6], [1.99, 12.62, 31.55], [3.98, 10.65, 31.56], [3.99, 12.62, 29.53], [1.99, 10.65, 29.42], [1.99, 12.63, 27.27], [3.99, 10.65, 27.27], [0.0, 12.63, 25.12], [1.99, 10.65, 24.99], [3.99, 14.6, 22.93], [1.99, 12.66, 22.9], [1.99, 14.79, 20.83], [3.99, 12.7, 20.77], [3.98, 6.69, 35.81], [1.99, 8.67, 35.81], [1.99, 10.65, 33.69], [3.98, 8.67, 33.6], [1.99, 8.67, 31.55], [3.98, 6.69, 31.56], [3.99, 8.67, 29.53], [1.99, 6.69, 29.42], [1.99, 8.67, 27.27], [3.99, 6.69, 27.27], [0.0, 8.66, 25.11], [1.99, 6.68, 24.99], [0.0, 10.69, 22.93], [1.99, 8.63, 22.92], [1.99, 10.63, 20.85], [3.99, 8.65, 21.09], [3.98, 2.74, 35.81], [1.99, 4.72, 35.81], [1.99, 6.69, 33.69], [3.98, 4.72, 33.6], [1.99, 4.72, 31.55], [3.98, 2.74, 31.56], [3.99, 4.72, 29.53], [1.99, 2.74, 29.42], [1.99, 4.72, 27.27], [3.99, 2.74, 27.27], [0.0, 4.73, 25.11], [1.99, 2.76, 25.02], [3.99, 6.62, 22.86], [1.99, 4.73, 22.9], [1.99, 6.6, 20.55], [3.99, 4.52, 20.76], [3.98, 18.56, 35.81], [1.99, 0.76, 35.81], [1.99, 2.74, 33.69], [3.98, 0.76, 33.6], [1.99, 0.76, 31.55], [3.98, 18.56, 31.56], [3.99, 0.76, 29.53], [1.99, 18.56, 29.42], [1.99, 0.76, 27.27], [3.99, 18.56, 27.27], [0.0, 0.77, 25.19], [1.99, 18.55, 25.06], [3.99, 2.72, 23.02], [1.99, 0.74, 23.05], [1.99, 2.59, 21.1], [3.99, 0.74, 20.55], [3.98, 14.6, 35.81], [1.99, 16.58, 35.81], [1.99, 18.56, 33.69], [3.98, 16.58, 33.6], [1.99, 16.58, 31.55], [3.98, 14.6, 31.56], [3.99, 16.58, 29.53], [1.99, 14.6, 29.42], [1.99, 16.58, 27.27], [3.99, 14.6, 27.27], [0.0, 16.57, 25.14], [1.99, 14.6, 25.0], [3.99, 18.61, 23.03], [1.99, 16.6, 23.0], [1.99, 18.64, 21.01], [3.99, 16.73, 21.02]], "largest_force_eV_per_A": 0.017}, "run_times": ["structure search with the learned potential PET-MAD and D3 (136 atoms): 127 s on 16 vCPUs (Intel Xeon).", "r²SCAN+rVV10 relaxation of a slab in our DFT code, 5 runs (56 to 136 atoms): 82 to 868 s each on 16 vCPUs (Intel Xeon).", "r²SCAN+rVV10 single point of a slab in our DFT code, 5 runs (56 to 136 atoms): 49 to 268 s each on 16 vCPUs (Intel Xeon)."]}